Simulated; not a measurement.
{"formula": "LaBiO2S", "space_group": "P2_1/m", "property": "infrared spectrum", "method": {"name": "r²SCAN, from the harmonic vibrations at Γ and the Born charges", "program": "dft", "known_error": "In our tests of r²SCAN on 200 measured infrared and Raman lines of 41 crystals, half of the frequencies were within 1.6% and nine in ten within 7%, soft ones worst, but no intensity was compared with a measurement."}, "notes": ["By symmetry, the optical modes are 10Ag + 5Bg, seen in Raman spectra alone; and 4Au + 8Bu, seen in infrared spectra alone.", "Only a few kinds of bond are examined in naming a mode's motion, so it may also stretch others.", "The lines are at their harmonic, transverse frequencies. Stability away from Γ wasn't calculated. Intensities are areas, averaged over directions and for a mole of the formula as it's written. A relative one has the largest as 100, and is null where symmetry forbids the line. Brackets give the direction of the field that is absorbed. Only the main shares of the kinetic energy are given.", "The values leave out spin–orbit coupling.", "The remaining notes are on the crystal's structure and ground state.", "Without spin–orbit coupling, the gap in r²SCAN of a compound of Pb, Bi or Po can be far wider than the real one, as it is in PbTe and Bi₂Te₃.", "With spin–orbit coupling a gap in r²SCAN is usually too narrow, so it needn't be nearer the real one than the gap without."], "values": {"infrared_active_lines": 12, "strongest_line_cm-1": 249, "its_intensity_km_per_mol": 1285, "total_intensity_km_per_mol": 4933, "highest_polar_longitudinal_frequency_cm-1": 540, "lines": [{"frequency_cm-1": 60, "symmetry": "Bg", "relative_intensity": null, "raman_active": true, "kinetic_energy": "Bi 93%"}, {"frequency_cm-1": 64, "symmetry": "Au (∥ b)", "relative_intensity": 7, "raman_active": false, "kinetic_energy": "Bi 47%, La 36%, S 15%"}, {"frequency_cm-1": 69, "symmetry": "Bu (⊥ b)", "relative_intensity": 4, "raman_active": false, "kinetic_energy": "Bi 44%, La 42%"}, {"frequency_cm-1": 86, "symmetry": "Ag", "relative_intensity": null, "raman_active": true, "kinetic_energy": "Bi 64%, La 30%"}, {"frequency_cm-1": 93, "symmetry": "Ag", "relative_intensity": null, "raman_active": true, "kinetic_energy": "Bi 51%, La 45%"}, {"frequency_cm-1": 112, "symmetry": "Bg", "relative_intensity": null, "raman_active": true, "kinetic_energy": "La 55%, S 38%"}, {"frequency_cm-1": 124, "symmetry": "Bg", "relative_intensity": null, "raman_active": true, "kinetic_energy": "S 58%, La 40%"}, {"frequency_cm-1": 125, "symmetry": "Au (∥ b)", "relative_intensity": 15, "raman_active": false, "kinetic_energy": "S 76%, La 23%"}, {"frequency_cm-1": 131, "symmetry": "Bu (⊥ b)", "relative_intensity": 31, "raman_active": false, "kinetic_energy": "S 71%, Bi 21%"}, {"frequency_cm-1": 150, "symmetry": "Ag", "relative_intensity": null, "raman_active": true, "kinetic_energy": "S 45%, Bi 35%"}, {"frequency_cm-1": 163, "symmetry": "Ag", "relative_intensity": null, "raman_active": true, "kinetic_energy": "S 45%, La 29%, Bi 23%"}, {"frequency_cm-1": 171, "symmetry": "Bu (⊥ b)", "relative_intensity": 26, "raman_active": false, "kinetic_energy": "La 53%, S 28%, Bi 15%"}, {"frequency_cm-1": 188, "symmetry": "Ag", "relative_intensity": null, "raman_active": true, "kinetic_energy": "La 74%, Bi 21%"}, {"frequency_cm-1": 189, "symmetry": "Bu (⊥ b)", "relative_intensity": 50, "raman_active": false, "kinetic_energy": "S 58%, La 30%"}, {"frequency_cm-1": 205, "symmetry": "Ag", "relative_intensity": null, "raman_active": true, "kinetic_energy": "S 88%"}, {"frequency_cm-1": 249, "symmetry": "Au (∥ b)", "relative_intensity": 100, "raman_active": false, "kinetic_energy": "O 93%", "motion": "stretches Bi–O"}, {"frequency_cm-1": 270, "symmetry": "Bu (⊥ b)", "relative_intensity": 41, "raman_active": false, "kinetic_energy": "O 89%"}, {"frequency_cm-1": 296, "symmetry": "Ag", "relative_intensity": null, "raman_active": true, "kinetic_energy": "O 96%"}, {"frequency_cm-1": 326, "symmetry": "Ag", "relative_intensity": null, "raman_active": true, "kinetic_energy": "O 93%"}, {"frequency_cm-1": 368, "symmetry": "Bu (⊥ b)", "relative_intensity": 32, "raman_active": false, "kinetic_energy": "O 94%", "motion": "stretches Bi–O"}, {"frequency_cm-1": 382, "symmetry": "Bg", "relative_intensity": null, "raman_active": true, "kinetic_energy": "O 98%"}, {"frequency_cm-1": 395, "symmetry": "Au (∥ b)", "relative_intensity": 11, "raman_active": false, "kinetic_energy": "O 97%"}, {"frequency_cm-1": 403, "symmetry": "Bu (⊥ b)", "relative_intensity": 17, "raman_active": false, "kinetic_energy": "O 91%"}, {"frequency_cm-1": 441, "symmetry": "Ag", "relative_intensity": null, "raman_active": true, "kinetic_energy": "O 100%", "motion": "stretches Bi–O"}, {"frequency_cm-1": 459, "symmetry": "Bg", "relative_intensity": null, "raman_active": true, "kinetic_energy": "O 100%", "motion": "stretches Bi–O"}, {"frequency_cm-1": 459, "symmetry": "Ag", "relative_intensity": null, "raman_active": true, "kinetic_energy": "O 92%", "motion": "stretches Bi–O"}, {"frequency_cm-1": 461, "symmetry": "Bu (⊥ b)", "relative_intensity": 48, "raman_active": false, "kinetic_energy": "O 91%", "motion": "stretches Bi–O"}]}, "structure": {"cell": {"a": 6.617, "b": 4.132, "c": 7.788, "beta": 106.93}, "sites": [["La", "2e", 0.2023, 0.25, 0.4309], ["Bi", "2e", 0.1867, 0.25, 0.919], ["O", "2e", 0.9801, 0.25, 0.1033], ["O", "2e", 0.9846, 0.25, 0.6383], ["S", "2e", 0.5616, 0.25, 0.2874]], "relaxed_in": "r²SCAN", "starting_structure": "a calculated one from the Alexandria database"}, "ground_state": {"method": "r²SCAN", "program": "dft", "energy_above_hull_meV_per_atom": 43, "magnetic_order": "none"}, "notes_on_the_results": {"notes": ["The Born charges, as means over directions and each element's atoms, are 4.22 for La, 4.63 for Bi, −3.02 for O and −2.81 for S. A line's dipole needn't follow from the mean Born charges, since their principal values run from −4.00 to −1.82 for O."]}, "run_times": {"this_property": ["r²SCAN DFPT Γ-point phonons, permittivity and Born charges with their ground state (10 atoms, 50 k-points, further k-points of its own for the field's response): 33 s on 16 vCPUs (Intel Xeon)."]}}